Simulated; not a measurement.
{"formula": "CeNiRu2B2", "space_group": "Cmmm", "property": "optical response and colour of a metal", "method": {"name": "r²SCAN", "program": "dft", "known_error": "In our tests on 21 metals, its reflectance near 633 nm missed the measured one by 4 percentage points in the median, but by 19 to 28 in copper, TiN and AuAl₂, and in an earlier test by 38 in VN."}, "notes": ["The spectrum is that of independent particles, without local fields or spin–orbit coupling. The free electrons' damping isn't calculated, but taken as 0.1 eV. The transitions between bands are smeared by 0.1 eV, and their lifetimes, which would smooth peaks and dips, are left out.", "A reflectance is a flat surface's at normal incidence, and the colour is that of its mirror reflection in daylight. They and ε are means over polarisations. The film is free-standing and has that mean ε, and the sunlight is AM1.5G. The sphere is far smaller than the wavelength, and a value for a range is a mean over photon energy.", "These are the figures of the magnetic order that is given, and can change much with that order. The plasma energy and colour can be far off if the moments are false. Correlation, which makes the electrons of a narrow f band heavier, is left out, so the real plasma energies are probably lower. r²SCAN misplaces the f levels of Ce, so the transitions from or to them are unreliable.", "The lowest plasmon is taken as the first energy at which ε₁ rises through zero with an ε₂ under 2, or under 5 if that zero is sharp. The strongest peak of energy loss can lie far higher. Over 8 eV ε₁ often grazes zero, so the plasmon can be many eV wide, and another zero could have counted. Its energy hasn't been tested against measurement.", "The remaining notes are on the crystal's structure and ground state.", "r²SCAN leaves the 4f electron of trivalent Ce at the Fermi level, which can make an insulator a metal. A partly filled 4f shell has several states in r²SCAN, and a calculation can end in one that is up to 0.1 eV per atom above the lowest."], "caution": "The crystal's structure or ground state is in some doubt; see the notes after the results.", "structure": {"cell": {"a": 5.568, "b": 8.891, "c": 3.022}, "sites": [["Ce", "2a", 0, 0, 0], ["Ni", "2c", 0.5, 0, 0.5], ["Ru", "4f", 0.25, 0.25, 0.5], ["B", "4i", 0, 0.3393, 0]], "relaxed_in": "r²SCAN", "starting_structure": "a calculated one, made by putting other elements into a structure from the Materials Project or the Crystallography Open Database and relaxing it with the learned potential PET-OMat"}, "values": {"unscreened_plasma_energy_of_free_electrons_eV": 3.39, "least_unscreened_plasma_energy_over_polarisations_eV": 2.94, "polarisation_of_plasmon_and_onset": "along c", "lowest_plasmon_eV": 13.22, "interband_onset_eV": null, "reflectance_percent": {"450 nm": 55, "550 nm": 54, "633 nm": 56, "650 nm": 57}, "permittivity_at_633_nm": {"ε1": 3.2, "ε2": 27}, "interband_ε2": {"0.5 eV": 24, "0.75 eV": 30, "1 eV": 34, "1.25 eV": 36, "1.5 eV": 35, "2 eV": 26, "3 eV": 18, "5 eV": 8.9}, "colour_CIELAB": {"L*": 79, "a*": 1, "b*": 0, "C*": 1}, "sunlight_absorbed_by_an_opaque_piece_percent": 43, "daylight_through_a_10_nm_film_percent": 18, "width_of_hyperbolic_range_eV": 0.0, "absorption_of_a_small_sphere_in_water_um2_per_um3": {"400 to 700 nm": 11, "700 to 1350 nm": 3.4}, "mean_interband_ε2_from_800_to_2500_nm": 33}, "ground_state": {"method": "r²SCAN", "program": "dft", "energy_above_hull_meV_per_atom": 0, "magnetic_order": "ferromagnetic", "kind_of_order_is_decided_in_this_method": false}, "notes_on_the_results": {"notes": ["The free electrons' plasma energy is 3.39 eV (2.9 along a, 3.3 along b and 3.9 along c). The plasmon is given for light polarised along c, where the crystal conducts best. That polarisation's ε₁ first rises through zero at 0.75 eV, but with an ε₂ of 35 that is too damped to count as a plasmon. The lowest zero that is sharp, or has little loss, is the plasmon at 13.22 eV.", "Up to 8 eV, the mean ε₂ of the transitions between bands has a local peak of 37 at 1.4 eV. For light polarised along c, the ε₂ of the transitions between bands is already over 1 at 0.3 eV, the lowest energy that is looked at, so no onset is given. A clear window, in which it stays under 1 just above the plasmon, is looked for only where the plasmon lies under 5 eV.", "At 633 nm, by axis, ε is 6.4 + 25i along a, −0.80 + 29i along b and 4.0 + 26i along c. Depending on the polarisation, it reflects 54% along a, 60% along b and 55% along c, a contrast of 6 points.", "The absorption of a small sphere of it in water has no strong, clear peak between 0.5 and 5 eV, but rises to 56 μm² per μm³ by 5 eV. The sphere's plasmon needs ε₁ near −3.5 and a small ε₂.", "From 5.76 eV to 7.55 eV, ε₁ is negative for one polarisation and positive for another, and that is the widest of several such stretches. But to count as hyperbolic it has to be larger in size than ε₂ in both, and no such range is 0.05 eV wide. Within that stretch it comes nearest at 7.04 eV, where ε is −0.39 + 7.3i along a, 0.71 + 6.8i along b and −1.4 + 8.4i along c.", "The remaining notes are on the crystal's structure and ground state.", "The magnetic order is undecided, since the lowest states are too close to rank with confidence. DFT often gives a metal weak moments that the real one lacks, so this one's may not be real."]}, "run_times": {"this_property": ["r²SCAN single point with independent-particle optics (6 atoms, 1,152 k-points, 52 empty bands, k·p interpolation between the k-points, spin-polarised): 54 min on 4 vCPUs (Intel Xeon)."]}}